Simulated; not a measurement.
{"series": "Ions by the loss of F from ZrF2Clₙ, in the gas", "what_changes": "the number of Cl ligands, n", "about": "These values are gathered from the members' own records, and the series may have further members that aren't given here. A pair of members is compared in the methods that have both. The methods disagree on it if two put it in opposite orders, each by more than any stated margin, and it's otherwise too close to tell if one is within that margin. Signs are counted likewise. A percentage is null where the mean size is within the margin. Agreement between methods doesn't show that they're right.", "quantities": [{"quantity": "the threshold at 0 K of dissociative attachment, with the electron on what is lost, in eV", "methods_and_checks": ["A threshold is the least energy that an electron has to bring for the parts at rest, with no barrier or resonance calculated, and a negative one means that the step gives out energy. Single points in PySCF, in a triple-zeta basis with diffuse functions (quadruple zeta for CCSD(T)), on ωB97X-D3(BJ) structures, with a shared spin–orbit shift and, unless the value is vertical, zero-point energy. A member may never have been made. Each ion has the lowest form that any start reached. Other isomers weren't searched for, and may lie lower. Thresholds of attachment aren't checked against measurements."], "members": [{"member": "e⁻ + ZrF2Cl → ZrFCl + F⁻", "ωB97M-V": 3.57, "PBE0-D3(BJ)": 3.52, "r²SCAN-D4": 3.6, "B2GP-PLYP-D3(BJ)": 3.54, "CCSD(T)": 3.61}, {"member": "e⁻ + ZrF2Cl2 → ZrFCl2 + F⁻", "ωB97M-V": 3.21, "PBE0-D3(BJ)": 3.21, "r²SCAN-D4": 3.3, "B2GP-PLYP-D3(BJ)": 3.2, "CCSD(T)": 3.25}], "agreement": {"margin": 0.05, "all methods": {"on_each_member's_sign": {"agree": 2, "disagree": 0}, "on_each_pair's_order": {"agree": 1, "disagree": 0}}, "PBE0-D3(BJ) against ωB97M-V": {"on_each_member's_sign": {"agree": 2, "disagree": 0}, "on_each_pair's_order": {"agree": 1, "disagree": 0}, "mean_difference": -0.025, "mean_absolute_difference_as_percent_of_the_mean_size": 0.7, "mean_absolute_difference_in_changes_between_members_as_percent_of_their_mean_size": 13.9}, "r²SCAN-D4 against ωB97M-V": {"on_each_member's_sign": {"agree": 2, "disagree": 0}, "on_each_pair's_order": {"agree": 1, "disagree": 0}, "mean_difference": 0.06, "mean_absolute_difference_as_percent_of_the_mean_size": 1.8, "mean_absolute_difference_in_changes_between_members_as_percent_of_their_mean_size": 16.7}, "B2GP-PLYP-D3(BJ) against ωB97M-V": {"on_each_member's_sign": {"agree": 2, "disagree": 0}, "on_each_pair's_order": {"agree": 1, "disagree": 0}, "mean_difference": -0.02, "mean_absolute_difference_as_percent_of_the_mean_size": 0.6, "mean_absolute_difference_in_changes_between_members_as_percent_of_their_mean_size": 5.6}, "CCSD(T) against ωB97M-V": {"on_each_member's_sign": {"agree": 2, "disagree": 0}, "on_each_pair's_order": {"agree": 1, "disagree": 0}, "mean_difference": 0.04, "mean_absolute_difference_as_percent_of_the_mean_size": 1.2, "mean_absolute_difference_in_changes_between_members_as_percent_of_their_mean_size": 0.0}}}, {"quantity": "the threshold at 0 K of dissociative ionisation, in eV", "methods_and_checks": ["A threshold is the least energy that an electron has to bring for the parts at rest, with no barrier or resonance calculated, and a negative one means that the step gives out energy. Single points in PySCF, in a triple-zeta basis with diffuse functions (quadruple zeta for CCSD(T)), on ωB97X-D3(BJ) structures, with a shared spin–orbit shift and, unless the value is vertical, zero-point energy. A member may never have been made. Each ion has the lowest form that any start reached. Other isomers weren't searched for, and may lie lower. The check that follows covers only the members that are marked as within it. On 16 measured thresholds of dissociative ionisation (of halomethanes, three hydrides and three carbonyls), ωB97M-V is off by a mean of 0.25 eV (2.1%), which passes the limit of 3% that was set beforehand, as do its trends."], "members": [{"member": "e⁻ + ZrF2Cl → ZrFCl⁺ + F + 2 e⁻", "ωB97M-V": 14.05, "PBE0-D3(BJ)": 13.96, "r²SCAN-D4": 14.08, "B2GP-PLYP-D3(BJ)": 14.11, "CCSD(T)": 14.18}, {"member": "e⁻ + ZrF2Cl2 → ZrFCl2⁺ + F + 2 e⁻", "ωB97M-V": 14.45, "PBE0-D3(BJ)": 14.3, "r²SCAN-D4": 14.4, "B2GP-PLYP-D3(BJ)": 14.45, "CCSD(T)": 14.52}], "agreement": {"margin": 0.05, "all methods": {"on_each_member's_sign": {"agree": 2, "disagree": 0}, "on_each_pair's_order": {"agree": 1, "disagree": 0}}, "PBE0-D3(BJ) against ωB97M-V": {"on_each_member's_sign": {"agree": 2, "disagree": 0}, "on_each_pair's_order": {"agree": 1, "disagree": 0}, "mean_difference": -0.12, "mean_absolute_difference_as_percent_of_the_mean_size": 0.8, "mean_absolute_difference_in_changes_between_members_as_percent_of_their_mean_size": 15.0}, "r²SCAN-D4 against ωB97M-V": {"on_each_member's_sign": {"agree": 2, "disagree": 0}, "on_each_pair's_order": {"agree": 1, "disagree": 0}, "mean_difference": -0.01, "mean_absolute_difference_as_percent_of_the_mean_size": 0.3, "mean_absolute_difference_in_changes_between_members_as_percent_of_their_mean_size": 20.0}, "B2GP-PLYP-D3(BJ) against ωB97M-V": {"on_each_member's_sign": {"agree": 2, "disagree": 0}, "on_each_pair's_order": {"agree": 1, "disagree": 0}, "mean_difference": 0.03, "mean_absolute_difference_as_percent_of_the_mean_size": 0.2, "mean_absolute_difference_in_changes_between_members_as_percent_of_their_mean_size": 15.0}, "CCSD(T) against ωB97M-V": {"on_each_member's_sign": {"agree": 2, "disagree": 0}, "on_each_pair's_order": {"agree": 1, "disagree": 0}, "mean_difference": 0.1, "mean_absolute_difference_as_percent_of_the_mean_size": 0.7, "mean_absolute_difference_in_changes_between_members_as_percent_of_their_mean_size": 15.0}}}, {"quantity": "the threshold at 0 K of dissociative attachment, with the electron on what remains, in eV", "methods_and_checks": ["A threshold is the least energy that an electron has to bring for the parts at rest, with no barrier or resonance calculated, and a negative one means that the step gives out energy. Single points in PySCF, in a triple-zeta basis with diffuse functions (quadruple zeta for CCSD(T)), on ωB97X-D3(BJ) structures, with a shared spin–orbit shift and, unless the value is vertical, zero-point energy. A member may never have been made. Each ion has the lowest form that any start reached. Other isomers weren't searched for, and may lie lower. Thresholds of attachment aren't checked against measurements."], "members": [{"member": "e⁻ + ZrF2Cl → ZrFCl⁻ + F", "note": "The methods disagree on the spin of ZrFCl⁻: the quartet is lower in r²SCAN-D4, by up to 0.04 eV. The relaxed ZrFCl⁻ is taken as the doublet in every method.", "ωB97M-V": 5.56, "PBE0-D3(BJ)": 5.65, "r²SCAN-D4": 5.92, "B2GP-PLYP-D3(BJ)": 5.59, "CCSD(T)": 5.53}, {"member": "e⁻ + ZrF2Cl2 → ZrFCl2⁻ + F", "note": "The methods disagree on the spin of ZrFCl2⁻: the triplet is lower in r²SCAN-D4, by up to 0.02 eV. The relaxed ZrFCl2⁻ is taken as the singlet in every method.", "ωB97M-V": 5.24, "PBE0-D3(BJ)": 5.3, "r²SCAN-D4": 5.54, "B2GP-PLYP-D3(BJ)": 5.3, "CCSD(T)": 5.23}], "agreement": {"margin": 0.05, "all methods": {"on_each_member's_sign": {"agree": 2, "disagree": 0}, "on_each_pair's_order": {"agree": 1, "disagree": 0}}, "PBE0-D3(BJ) against ωB97M-V": {"on_each_member's_sign": {"agree": 2, "disagree": 0}, "on_each_pair's_order": {"agree": 1, "disagree": 0}, "mean_difference": 0.075, "mean_absolute_difference_as_percent_of_the_mean_size": 1.4, "mean_absolute_difference_in_changes_between_members_as_percent_of_their_mean_size": 9.4}, "r²SCAN-D4 against ωB97M-V": {"on_each_member's_sign": {"agree": 2, "disagree": 0}, "on_each_pair's_order": {"agree": 1, "disagree": 0}, "mean_difference": 0.33, "mean_absolute_difference_as_percent_of_the_mean_size": 6.1, "mean_absolute_difference_in_changes_between_members_as_percent_of_their_mean_size": 18.8}, "B2GP-PLYP-D3(BJ) against ωB97M-V": {"on_each_member's_sign": {"agree": 2, "disagree": 0}, "on_each_pair's_order": {"agree": 1, "disagree": 0}, "mean_difference": 0.045, "mean_absolute_difference_as_percent_of_the_mean_size": 0.8, "mean_absolute_difference_in_changes_between_members_as_percent_of_their_mean_size": 9.4}, "CCSD(T) against ωB97M-V": {"on_each_member's_sign": {"agree": 2, "disagree": 0}, "on_each_pair's_order": {"agree": 1, "disagree": 0}, "mean_difference": -0.02, "mean_absolute_difference_as_percent_of_the_mean_size": 0.4, "mean_absolute_difference_in_changes_between_members_as_percent_of_their_mean_size": 6.2}}}]}